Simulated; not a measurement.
{"formula": "BiScTe3", "space_group": "R3m", "property": "piezoelectric response", "method": {"name": "r²SCAN+rVV10, from the Berry phases and stresses of strained cells, the Born charges and the vibrations at Γ, at 0 K, with the response to a field in r²SCAN", "program": "dft", "known_error": "In our tests of r²SCAN on three crystals like wurtzite, d₃₃ was 2 to 20% from the measured one, and a soft crystal's coefficients, or those whose electrons' and atoms' parts largely cancel, can be much further off."}, "notes": ["The coefficients are the independent ones of one domain, in Voigt's notation, with x along a and y in the plane of a and b. e is for a held strain, and d for a free crystal.", "The remaining notes are on the crystal's structure and ground state.", "Without spin–orbit coupling, the gap in r²SCAN+rVV10 of a compound of Pb, Bi or Po can be far wider than the real one, as it is in PbTe and Bi₂Te₃.", "With spin–orbit coupling a gap in r²SCAN+rVV10 is usually too narrow, so it needn't be nearer the real one than the gap without."], "caution": "Some of these results are doubtful; see the notes after them.", "values": {"largest_longitudinal_e_C_per_m2": 1.08, "largest_longitudinal_d_pC_per_N": 20.4, "largest_shear_d_pC_per_N": 26.3, "size_of_hydrostatic_d_pC_per_N": 24.3, "largest_longitudinal_g_mV_m_per_N": 117, "largest_thickness_coupling_k2_percent": 12.0, "largest_shear_thickness_coupling_k2_percent": 5.0, "largest_clamped_film_e31f_C_per_m2": 0.6, "largest_harvesting_figure_GPa": 0.9, "e_C_per_m2": {"e15": -0.46, "e22": -0.63, "e31": -0.52, "e33": -0.95}, "d_pC_per_N": {"d15": -17.7, "d22": -9.7, "d31": -2.0, "d33": -20.4}, "elastic_constants_GPa": {"C11": 72.0, "C12": 20.3, "C13": 16.5, "C33": 43.6, "C44": 18.2, "C14": -7.2}}, "structure": {"cell": {"a": 4.248, "c": 30.965}, "sites": [["Bi", "3a", 0, 0, 0], ["Sc", "3a", 0, 0, 0.2038], ["Te", "3a", 0, 0, 0.3895], ["Te", "3a", 0, 0, 0.5946], ["Te", "3a", 0, 0, 0.8221]], "relaxed_in": "r²SCAN+rVV10", "starting_structure": "a calculated one, made by putting other elements into a structure from the Materials Project or the Crystallography Open Database and relaxing it with the learned potential PET-OMat"}, "ground_state": {"method": "r²SCAN+rVV10", "program": "dft", "energy_above_hull_meV_per_atom": 23, "magnetic_order": "none"}, "notes_on_the_results": {"notes": ["The longitudinal e is largest in size along (x, y, z) = (0.00, 0.80, 0.61), at −1.08 C/m². Of that, −0.18 comes from the electrons with the atoms held, and −0.90 from the atoms' shifts, to which the vibration at 41 cm⁻¹ (53% Te and 38% Bi, by kinetic energy) gives −1.08.", "A plate's most nearly longitudinal thickness vibration has a coupling k² of up to 12.0%, with the plate's normal along c. Along it, the static permittivity with the cell held is 17.2, and the stiffness against stretching is 44 GPa. A shear thickness vibration's k² is up to 5.0%, with the normal along a. Its motion is along (x, y, z) = (0.00, 0.85, −0.52), with an e of 0.78 C/m² in size and a stiffness at zero field of 30.2 GPa. The static permittivity along that normal is 42.8.", "In a film that its substrate holds in the plane, the transverse coefficient e₃₁,f, which is the charge on its faces for a stretch in the plane, is up to 0.60 C/m² in size, with the film's normal along (x, y, z) = (0.00, −1.00, 0.06). With that normal, e₃₁,f is −0.60 C/m² for a stretch along (x, y, z) = (1.00, 0.00, 0.00), against −0.10 for one across that. Of the −0.60, −0.18 comes from the electrons with the atoms held, and −0.42 from the atoms' shifts. The harvesting figure e₃₁,f²/ε is up to 0.9 GPa, with the normal along (x, y, z) = (0.00, −0.99, 0.14), where e₃₁,f is 0.59 C/m² in size and the film's relative permittivity is 43.9.", "In size, the largest longitudinal d is 20.4 pC/N, along c. The largest voltage coefficient g of a plate with electrodes on its faces, which is d over the free crystal's permittivity, both along its normal, is 117 mV m/N, along c. The largest shear coefficient of any cut is 26.3 pC/N in size, with the field along a, and the shear in a plane that contains the field. The hydrostatic coefficient, which is the polarisation that an equal pressure on all sides gives, is 24.3 pC/N in size. For a field along the polar axis, in whichever sense gives the larger result, the least of the three principal strain coefficients is 2.0 pC/N, so the crystal swells in every direction.", "Spin–orbit coupling closes the gap in r²SCAN+rVV10, so these values, which leave it out, may be far off."]}, "run_times": {"this_property": ["r²SCAN+rVV10 finite-difference Γ-point phonons with their ground state (5 atoms, 169 k-points): 25 s on 16 vCPUs (AMD EPYC).", "r²SCAN DFPT permittivity and Born charges with their ground state (5 atoms, 169 k-points, further k-points of its own for the field's response): 39 s on 16 vCPUs (AMD EPYC).", "r²SCAN+rVV10 single point with Berry-phase polarisation, 3 runs (5 atoms, 8×8×8 k-mesh): 58 to 92 s each on 4 vCPUs (AMD EPYC), summing to 4.0 min.", "r²SCAN+rVV10 single point with Berry-phase polarisation, 2 runs (5 atoms, 8×8×8 k-mesh): 46 to 56 s each on 16 vCPUs (AMD EPYC).", "Together these used 60 vCPU-minutes."]}}